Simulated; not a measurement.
{"formula": "CeAcB12", "space_group": "P4/mmm", "property": "magnetic ground state among collinear orders", "method": {"name": "r²SCAN", "program": "dft", "known_error": "On compounds of Ce, Yb and the actinides in our tests, it told rightly whether a magnet has a net moment or is an antiferromagnet in 29 of 41, and gave moments to 30 of 43 that have no magnetic order."}, "notes": ["The moments are spins alone, and a site's is that within a sphere whose radius is about 0.4 of its atom's shortest bond.", "The values with spin–orbit coupling rest on a further run, with no atom moved and the spins started along c. All the others leave it out. A small change in Ce's spin doesn't show that the coupling matters little.", "r²SCAN leaves the 4f electron of trivalent Ce at the Fermi level, which can make an insulator a metal. A partly filled 4f shell has several states in r²SCAN, and a calculation can end in one that is up to 0.1 eV per atom above the lowest.", "r²SCAN can give a metal moments that are too large, or that the real one lacks, and can choose the wrong order.", "The moment on Ce is the spin alone, without the orbital moment, which opposes the spin and is usually larger."], "caution": "Some of these results are doubtful; see the notes after them.", "structure": {"cell": {"a": 4.17, "c": 8.341}, "sites": [["Ce", "1a", 0, 0, 0], ["Ac", "1b", 0, 0, 0.5], ["B", "2h", 0.5, 0.5, 0.0989], ["B", "2h", 0.5, 0.5, 0.3986], ["B", "8t", 0.2003, 0.5, 0.2476]], "relaxed_in": "r²SCAN", "starting_structure": "a calculated one from the Alexandria database"}, "values": {"magnetic_order": "antiferromagnetic", "kind_of_order_is_decided_in_this_method": false, "net_moment_μB_per_formula_unit": 0.0, "site_moments_μB": {"Ce": [1.02, -1.02]}, "with_spin_orbit": {"sizes_of_spin_moments_μB": {"Ce": 0.99}}, "without_it_on_the_same_k_points": {"sizes_of_spin_moments_μB": {"Ce": 1.01}}, "list_of_orders": [{"order": "the ground state's order (spins opposed in half of the Ce–Ce pairs at 4.17 Å and none at 8.34 Å)", "energy_meV_per_magnetic_atom": -47}, {"order": "spins opposed in half of the Ce–Ce pairs at 4.17 Å and all at 8.34 Å", "energy_meV_per_magnetic_atom": -43}, {"order": "parallel spins", "energy_meV_per_magnetic_atom": 0}, {"order": "spins opposed in none of the Ce–Ce pairs at 4.17 Å and all at 8.34 Å", "energy_meV_per_magnetic_atom": 6.3}, {"order": "spins opposed in all of the Ce–Ce pairs at 4.17 Å and none at 8.34 Å", "energy_meV_per_magnetic_atom": 55}]}, "ground_state": {"method": "r²SCAN", "program": "dft", "energy_above_hull_meV_per_atom": 0}, "notes_on_the_results": {"notes": ["By their coarse meshes of k-points, the list's energies can be several meV off.", "The magnetic order is undecided, since the states that were compared may fill their orbitals differently. The values are for the one that ends lowest. Spins are opposed in half of the Ce–Ce pairs at 4.17 Å and in all at 5.90 Å. The spins form alternating (100) layers, 4.2 Å apart.", "This is the lowest state found from seven collinear starts. The list's distances and energies, per Ce, are from rougher runs with fewer k-points, on the structure relaxed from parallel spins. With the two compared states relaxed and with the full k-points, this state lies 51 meV per Ce below parallel spins. The list leaves out further states, from +58 up.", "In our runs on such 4f spins, the parallel order and the best opposed one mostly lie within a few meV, so a difference this large probably comes from another filling of the 4f orbitals. So the order is in doubt."]}}